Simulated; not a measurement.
{"material": "amorphous SiO₂/largely crystalline HfO₂ with an oxide layer of 75% Al and 25% La", "family": "dipole layers between amorphous silica and largely crystalline hafnia", "design": {"dopant": "Al", "codopant": "La", "share": 25}, "added_cations_1e14_per_cm2": {"Al": 5.44, "La": 1.81}, "method": "Learned potentials made this structure. NEP89 quenched the two films, and PET-MAD relaxed them, and then, with every mass set to 25 u, melted the middle of the stack at 5000 K, held it at 3200 K for 4.5 ps, cooled it to 1400 K in 9 ps and then to 100 K, and relaxed it. r²SCAN at 500 eV (PAW, Γ point, dipole correction) then relaxed it for up to 12 steps, towards 0.12 eV/Å. Atoms tagged 0 stayed where the potentials put them, and those tagged 2 moved as one body. The undoped stacks' and crystalline oxides' values were calculated beforehand in the DFT code, with the same PAW files. A threshold shift is the vacuum step of a blank, which is the same stack with a layer of HfO₂, less this stack's.", "check_against_measurements": "This method missed its check: for six elements, differences between mean shifts were 0.32 V off, where 0.25 was allowed and predicting no change gives 0.44. That supports a large change's direction, and not its size. The other quantities are unchecked. Measured with Al alone, in other stacks: +40 mV for each 10¹⁴/cm² (Suarez-Segovia et al., IEEE Electron Device Letters), and +0.12 V for 0.56 nm of its oxide (Zheng et al., IEEE Transactions on Electron Devices, 2022).", "limits": "There is no silicon channel, gate metal or fixed charge, and the layer was put at the interface by hand. The potentials have no explicit long-range electrostatics. PET-MAD's energies favour large dipoles more than r²SCAN's do, so it probably exaggerates differences between layers. The slab's free faces can set its gap. The melt's height is fixed by an assumed volume for each oxide, which the added thickness mostly repeats.", "note": "This is one small glass. Its step scatters from glass to glass by 0.6 to 1.2 V, depending on the layer, so only the mean of many is a prediction. A state's shares are as the DFT code divides it among the atoms, and another division would give other shares.", "zero_of_the_shifts": "The blank only adds HfO₂ to HfO₂, which should shift nothing, yet its vacuum step lies 0.26 ± 0.05 V from that of the stack with no layer, for an unknown cause. So the zero of these shifts is unsure by about that much, and those from the blank were mostly more negative than the measured ones. This layer's mean shift is negative from the blank and positive from the stack with no layer, so the calculation doesn't show which way it moves a threshold.", "threshold_shift_of_all_cells_V": {"mean": -0.22, "standard_error": 0.081, "cells": 126, "mean_from_the_stack_with_no_layer": 0.052}, "r2SCAN": {"vacuum_step_hafnia_less_silica_eV": -0.215, "slab_gap_eV": 4.09, "highest_filled_state_shares": {"O": 0.94, "Si": 0.0, "Hf": 0.04, "La": 0.01, "Al": 0.01}, "lowest_empty_state_shares": {"O": 0.65, "Si": 0.31, "Hf": 0.02, "La": 0.01, "Al": 0.01}, "threshold_shift_V": -1.393, "largest_force_left_eV_per_angstrom": 0.093, "dopants": {"Al": {"effective_coordination_number": 4.1, "oxygen_bond_angstrom": 1.788, "share_of_its_oxygens_on_Si": 0.26, "share_of_its_oxygens_on_Hf": 0.63}, "La": {"effective_coordination_number": 4.96, "oxygen_bond_angstrom": 2.406, "share_of_its_oxygens_on_Si": 0.09, "share_of_its_oxygens_on_Hf": 0.82}}, "Si_O_Si_bridges": 46, "oxygens_on_one_Si": 4, "O_O_bonds": 0}, "structure_from_the_learned_potentials": {"cell_angstrom": [10.5, 10.5, 29.0], "elements": "O O O Si O Si O Si O O O Si Si O Si O Si O O Si O O O Si Si O O O Si Si O Si O Si O Si O Si O Si O O Si O Si O O O O Si O O O O O O O O O O Si O Si O Si O O O O O Si O Hf Hf O Hf O O O O O O Hf O Hf Hf O Hf O Hf O O O O O Hf Hf Hf O O Hf O Hf O O O O Hf Hf O O O Hf O O O Hf O O Hf O O O Hf O O O O O O Hf O Hf O O O Hf O O Hf O O Hf O La Al O Al O La Al O Al O O O O O O O Al Al O O", "tags": "11101001101000111110100100000011100101010110010010110101001111001000111022211212212212111122111211121212112121212212112221222121211121221212122111111111111111111111", "positions_angstrom": [[2.71, 5.885, 10.274], [5.486, 2.081, 14.144], [4.503, 0.201, 10.046], [3.048, 6.274, 8.718], [6.436, 6.488, 10.365], [3.704, 4.766, 6.253], [3.866, 1.414, 7.764], [3.314, 0.099, 11.11], [0.527, 8.871, 12.407], [5.513, 8.206, 5.638], [7.118, 5.108, 12.757], [8.765, 9.824, 6.571], [5.03, 0.634, 8.58], [2.208, 0.648, 5.814], [2.015, 8.537, 12.972], [3.201, 9.451, 12.245], [5.714, 7.483, 9.236], [8.566, 8.111, 11.468], [8.439, 1.483, 10.102], [8.962, 6.721, 6.762], [4.593, 5.901, 12.256], [8.94, 5.704, 8.042], [10.147, 10.12, 5.727], [3.065, 5.781, 11.86], [7.987, 1.631, 8.558], [7.657, 6.452, 5.792], [0.04, 3.918, 9.199], [5.44, 9.821, 7.689], [5.764, 9.775, 6.082], [8.961, 4.293, 8.838], [3.512, 1.614, 11.937], [6.985, 7.776, 11.288], [0.408, 1.459, 8.965], [3.611, 1.467, 6.163], [2.461, 5.691, 5.65], [5.87, 6.088, 13.248], [8.666, 0.412, 7.761], [8.019, 1.22, 11.647], [1.766, 6.825, 7.897], [0.737, 10.411, 9.257], [6.324, 6.992, 7.836], [8.119, 4.347, 10.25], [2.445, 2.893, 11.539], [6.371, 1.542, 8.63], [6.106, 6.777, 6.23], [9.076, 0.121, 12.229], [8.414, 3.063, 7.908], [5.112, 5.533, 5.827], [1.971, 10.493, 10.287], [1.471, 6.856, 6.288], [6.29, 8.772, 10.128], [10.118, 9.552, 10.014], [4.819, 0.511, 5.486], [2.664, 4.257, 12.337], [8.879, 8.308, 7.167], [5.802, 3.316, 11.398], [3.632, 4.993, 7.874], [3.628, 3.132, 5.841], [2.257, 6.939, 12.696], [0.854, 2.459, 11.486], [9.698, 9.271, 11.559], [6.406, 7.586, 12.793], [1.202, 9.896, 6.233], [1.726, 8.403, 5.753], [7.28, 3.949, 11.614], [1.096, 9.805, 7.837], [4.09, 7.516, 8.917], [7.354, 10.024, 5.754], [8.144, 2.711, 12.354], [2.496, 3.025, 9.895], [0.869, 2.724, 9.825], [10.402, 6.494, 6.02], [4.192, 9.492, 23.08], [9.449, 9.487, 23.092], [5.339, 0.739, 23.514], [3.391, 9.31, 19.275], [1.914, 4.157, 19.922], [0.413, 2.487, 21.695], [0.908, 0.576, 16.01], [5.664, 5.991, 21.694], [5.335, 4.242, 23.509], [4.982, 3.272, 16.599], [4.188, 5.988, 23.079], [8.195, 2.487, 21.509], [5.742, 2.217, 18.442], [1.53, 0.739, 21.977], [4.227, 0.852, 19.015], [8.254, 8.206, 16.319], [9.541, 0.375, 19.459], [8.3, 5.939, 19.384], [0.416, 9.489, 21.696], [8.19, 5.991, 21.508], [2.085, 8.778, 14.586], [7.025, 4.469, 19.793], [2.138, 2.915, 17.646], [1.525, 7.738, 21.973], [9.186, 4.945, 15.805], [2.776, 2.231, 19.37], [6.848, 7.701, 19.854], [2.899, 0.744, 23.452], [0.334, 9.349, 18.781], [0.092, 7.733, 23.507], [3.566, 5.514, 19.319], [5.335, 7.739, 23.51], [4.982, 5.843, 17.713], [6.922, 0.915, 19.817], [8.153, 0.739, 23.47], [1.025, 2.526, 15.925], [4.19, 2.488, 23.081], [1.74, 0.491, 19.76], [2.938, 5.986, 21.49], [5.902, 1.015, 16.791], [1.526, 4.237, 21.974], [2.944, 9.5, 21.492], [10.221, 2.656, 17.883], [5.67, 9.492, 21.7], [8.874, 2.364, 19.378], [9.334, 6.796, 15.144], [2.895, 4.24, 23.448], [9.447, 2.485, 23.091], [0.41, 5.986, 21.691], [9.384, 8.111, 19.436], [8.15, 7.74, 23.465], [6.78, 4.24, 21.991], [0.092, 4.236, 23.509], [7.632, 2.572, 17.879], [2.942, 2.487, 21.491], [9.519, 5.626, 17.711], [2.896, 7.741, 23.442], [10.318, 8.517, 16.968], [7.876, 9.567, 19.393], [2.096, 5.941, 18.102], [9.444, 5.985, 23.09], [7.311, 6.979, 17.563], [8.149, 4.238, 23.465], [8.199, 9.497, 21.509], [0.621, 4.414, 18.333], [0.096, 0.736, 23.512], [1.65, 8.207, 19.799], [6.784, 0.74, 21.994], [2.305, 9.239, 17.522], [5.669, 2.489, 21.701], [6.78, 7.74, 21.992], [4.394, 3.567, 19.281], [1.279, 7.023, 16.177], [2.282, 10.057, 15.893], [5.12, 8.985, 17.873], [4.302, 1.981, 15.47], [0.758, 4.712, 16.156], [7.602, 1.996, 15.481], [5.616, 4.923, 16.268], [2.704, 2.485, 14.941], [5.397, 1.96, 12.422], [9.632, 3.047, 15.099], [9.66, 4.298, 19.805], [8.084, 9.82, 17.49], [3.931, 0.121, 15.66], [7.302, 4.394, 15.927], [4.228, 7.437, 19.569], [5.401, 5.874, 14.767], [5.446, 9.876, 16.379], [5.692, 7.376, 18.405], [6.523, 0.71, 11.946], [6.678, 9.046, 15.45]]}, "structure_after_r2SCAN": {"cell_angstrom": [10.5, 10.5, 29.0], "elements": "O O O Si O Si O Si O O O Si Si O Si O Si O O Si O O O Si Si O O O Si Si O Si O Si O Si O Si O Si O O Si O Si O O O O Si O O O O O O O O O O Si O Si O Si O O O O O Si O Hf Hf O Hf O O O O O O Hf O Hf Hf O Hf O Hf O O O O O Hf Hf Hf O O Hf O Hf O O O O Hf Hf O O O Hf O O O Hf O O Hf O O O Hf O O O O O O Hf O Hf O O O Hf O O Hf O O Hf O La Al O Al O La Al O Al O O O O O O O Al Al O O", "tags": "11101001101000111110100100000011100101010110010010110101001111001000111022211212212212111122111211121212112121212212112221222121211121221212122111111111111111111111", "positions_angstrom": [[2.622, 5.881, 10.231], [5.54, 2.179, 13.971], [4.496, 0.186, 10.019], [3.048, 6.274, 8.718], [6.482, 6.51, 10.314], [3.704, 4.766, 6.253], [3.866, 1.414, 7.764], [3.3, 0.087, 11.058], [0.541, 8.858, 12.263], [5.513, 8.206, 5.638], [7.072, 5.122, 12.659], [8.765, 9.824, 6.571], [5.03, 0.634, 8.58], [2.208, 0.648, 5.814], [2.019, 8.52, 12.828], [3.233, 9.36, 12.092], [5.713, 7.494, 9.222], [8.574, 8.126, 11.413], [8.479, 1.496, 10.082], [8.962, 6.721, 6.762], [4.579, 5.942, 12.051], [8.94, 5.704, 8.042], [10.147, 10.12, 5.727], [3.029, 5.769, 11.797], [7.987, 1.631, 8.558], [7.657, 6.452, 5.792], [0.04, 3.918, 9.199], [5.44, 9.821, 7.689], [5.764, 9.775, 6.082], [8.961, 4.293, 8.838], [3.508, 1.579, 11.895], [6.999, 7.811, 11.226], [0.427, 1.496, 8.917], [3.611, 1.467, 6.163], [2.461, 5.691, 5.65], [5.821, 6.122, 13.089], [8.666, 0.412, 7.761], [8.02, 1.217, 11.608], [1.766, 6.825, 7.897], [0.718, 10.451, 9.231], [6.324, 6.992, 7.836], [8.129, 4.361, 10.233], [2.435, 2.869, 11.571], [6.371, 1.542, 8.63], [6.106, 6.777, 6.23], [9.08, 0.127, 12.211], [8.414, 3.063, 7.908], [5.112, 5.533, 5.827], [1.94, 10.523, 10.269], [1.471, 6.856, 6.288], [6.292, 8.798, 10.075], [10.066, 9.612, 9.952], [4.819, 0.511, 5.486], [2.663, 4.263, 12.306], [8.879, 8.308, 7.167], [5.796, 3.302, 11.247], [3.632, 4.993, 7.874], [3.628, 3.132, 5.841], [2.22, 6.908, 12.652], [0.841, 2.446, 11.485], [9.689, 9.292, 11.495], [6.377, 7.621, 12.702], [1.202, 9.896, 6.233], [1.726, 8.403, 5.753], [7.248, 3.942, 11.55], [1.096, 9.805, 7.837], [4.09, 7.516, 8.917], [7.354, 10.024, 5.754], [8.094, 2.706, 12.31], [2.502, 3.021, 9.918], [0.881, 2.734, 9.824], [10.402, 6.494, 6.02], [4.154, 9.634, 22.683], [9.41, 9.629, 22.695], [5.3, 0.881, 23.117], [3.357, 9.456, 18.923], [1.854, 4.288, 19.526], [0.374, 2.629, 21.299], [0.836, 0.729, 15.565], [5.626, 6.133, 21.298], [5.296, 4.384, 23.112], [4.857, 3.416, 16.365], [4.15, 6.131, 22.682], [8.156, 2.629, 21.112], [5.683, 2.359, 18.157], [1.491, 0.881, 21.581], [4.176, 0.99, 18.693], [8.218, 8.397, 15.918], [9.498, 0.52, 19.091], [8.261, 6.073, 18.986], [0.377, 9.631, 21.3], [8.151, 6.133, 21.112], [2.08, 8.855, 14.398], [6.99, 4.603, 19.392], [2.081, 3.021, 17.251], [1.486, 7.88, 21.577], [9.101, 5.066, 15.409], [2.716, 2.375, 18.996], [6.808, 7.842, 19.462], [2.86, 0.886, 23.056], [0.297, 9.512, 18.432], [0.053, 7.876, 23.11], [3.529, 5.661, 18.975], [5.296, 7.882, 23.114], [4.992, 5.961, 17.444], [6.875, 1.03, 19.454], [8.114, 0.882, 23.074], [0.999, 2.68, 15.518], [4.151, 2.631, 22.685], [1.677, 0.644, 19.384], [2.899, 6.128, 21.094], [5.792, 1.176, 16.495], [1.487, 4.379, 21.578], [2.905, 9.642, 21.095], [10.159, 2.79, 17.474], [5.631, 9.634, 21.304], [8.858, 2.501, 19.018], [9.223, 6.928, 14.757], [2.856, 4.382, 23.051], [9.408, 2.627, 22.695], [0.371, 6.128, 21.295], [9.335, 8.264, 19.036], [8.111, 7.882, 23.068], [6.742, 4.382, 21.594], [0.053, 4.378, 23.113], [7.58, 2.66, 17.561], [2.904, 2.629, 21.094], [9.494, 5.79, 17.305], [2.857, 7.883, 23.046], [10.23, 8.704, 16.582], [7.83, 9.708, 18.992], [2.082, 6.047, 17.715], [9.405, 6.127, 22.694], [7.262, 7.196, 17.158], [8.11, 4.38, 23.068], [8.16, 9.639, 21.112], [0.577, 4.542, 17.932], [0.057, 0.878, 23.115], [1.606, 8.341, 19.419], [6.746, 0.882, 21.598], [2.216, 9.434, 17.206], [5.63, 2.631, 21.304], [6.741, 7.882, 21.595], [4.33, 3.713, 18.965], [1.167, 7.143, 15.886], [2.22, 10.214, 15.592], [5.06, 9.116, 17.468], [4.284, 2.123, 15.218], [0.695, 4.837, 15.76], [7.697, 1.92, 15.304], [5.591, 4.994, 16.039], [2.708, 2.614, 14.555], [5.411, 1.954, 12.288], [9.587, 3.167, 14.725], [9.626, 4.447, 19.402], [8.046, 10.047, 17.096], [3.861, 0.27, 15.327], [7.26, 4.478, 15.68], [4.187, 7.599, 19.204], [5.293, 5.947, 14.578], [5.392, 10.044, 16.008], [5.647, 7.532, 18.042], [6.526, 0.686, 11.834], [6.693, 9.363, 15.043]]}, "run_times": ["melt and quench of 2 cells with the learned potential PET-MAD, 64 runs (164 atoms): 3,128 to 5,920 s each on 4 vCPUs (AMD EPYC).", "r²SCAN relaxation, 128 runs (164 atoms): 128 to 1,549 s each on 16 vCPUs (AMD EPYC, Intel Xeon).", "HSE06 single point, 4 runs (164 atoms): 584 to 747 s each on 16 vCPUs (Intel Xeon)."]}